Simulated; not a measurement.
{"formula": "Rb3SbS3", "space_group": "P2_13", "property": "large polarons", "method": {"name": "r²SCAN+rVV10, by Fröhlich's model and Feynman's solution of it, from the band masses, the Born charges and the vibrations at Γ, with the response to a field in r²SCAN", "program": "dft", "known_error": "In our tests on six simple semiconductors and halides, the electrons' coupling lay within 20% of the value that follows from measurements in five (listed by Devreese, arXiv:cond-mat/0004497) and was half of it in CuCl (whose measured phonon we took from memory), and holes, edges of d or f bands and compounds of Pb, Bi or Po weren't tested."}, "notes": ["Spin–orbit coupling is left out. Where an edge is made of the levels of Sb, other than s levels, it can change that carrier's mass severalfold, and the other values change with the mass.", "Masses are in electron masses, at the polar phonons' energy from each band edge, and α is the Fröhlich coupling. The model leaves out short-range forces, which can trap a carrier whatever its α.", "Here k is in the reciprocal vectors of the cell that is given.", "The remaining notes are on the crystal's structure and ground state.", "The gap in r²SCAN+rVV10 is typically 20 to 30% too narrow, by our tests."], "structure": {"cell": {"a": 9.769}, "sites": [["Rb", "4a", 0.0601, 0.0601, 0.0601], ["Rb", "4a", 0.5656, 0.5656, 0.5656], ["Rb", "4a", 0.8216, 0.8216, 0.8216], ["Sb", "4a", 0.2789, 0.2789, 0.2789], ["S", "12b", 0.0406, 0.2553, 0.3483]], "relaxed_in": "r²SCAN+rVV10", "starting_structure": "a calculated one from the Materials Project"}, "values": {"electron_frohlich_coupling": 5.01, "electron_polaron_binding_meV": 101, "electron_polaron_mass_m_e": null, "hole_frohlich_coupling": 14.2, "hole_polaron_binding_meV": null, "hole_polaron_mass_m_e": null, "mean_longitudinal_polar_phonon_meV": 19}, "ground_state": {"method": "r²SCAN+rVV10", "program": "dft", "energy_above_hull_meV_per_atom": 0, "magnetic_order": "none"}, "notes_on_the_results": {"notes": ["ε∞ is 3.54 and ε₀ is 7.54, and 1/ε∞ − 1/ε₀, as a mean over directions, is 0.150. The longitudinal polar modes that screen most lie between 8 and 41 meV. One mean stands for them only roughly.", "Electrons, at R: the conductivity mass is 1.8, and α uses ⟨√m⟩² = 1.4, over 4 bands. Summed over the polar modes, α is 5.01, and with a mean phonon of 19 meV the length √(ħ/2mω) is 12.1 Å. The polaron is bound by 101 meV, and its mass is 7.2. The bands' mixing, which is left out, would make the polaron heavier. By direction and band, the masses run from about 0.35 to 5.2 or more, so one mass stands for them only roughly. The band is no ellipsoid, and by a rough estimate its warping could change the polaron's mass by over a fifth. So the polaron's mass counts as no value.", "Holes, at a point near k = (0.43, 0, 0): the conductivity mass is 7.1, and α uses ⟨√m⟩² = 11, over 2 bands. Summed over the polar modes, α is 14.23, and with a mean phonon of 19 meV the length √(ħ/2mω) is 4.3 Å. The polaron is bound by 456 meV, and its mass is 5300. With the band's anisotropy, the coupling adds to the polaron's mass, to first order, as α = 16.62 would in a round band. The bands' mixing, which is left out, would make the polaron heavier. By direction and band, the masses run from about 2.5 to 64 or more, so one mass stands for them only roughly. The polaron's binding and mass count as no value, since so strongly coupled a carrier may well trap itself and hop, which a large polaron's model doesn't describe.", "Each band within 0.12 eV of an edge is calculated out to 0.4 Å⁻¹ from it, and interpolated smoothly between the calculated directions. The conductivity mass is from the carriers' mean squared speed in those bands, by Boltzmann's weights. Their kT is set to two fifths of the phonons' energy, so that a parabolic band's current would be carried at that energy.", "For the coupling and the range of masses, a band is taken as a parabola in each direction, which understates α and the polaron's mass where it flattens further out. Where it doesn't reach the phonons' energy, the parabola is fitted where it comes nearest to that, and is rough. In the coupling, a split-off band counts by its Boltzmann factor at 300 K, or is left out if it's over 0.04 eV away and flat in some direction. A polaron's mass is the conductivity mass times the factor that Feynman's whole solution gives for the ellipsoid that best fits its band."]}, "run_times": {"this_property": ["r²SCAN+rVV10 finite-difference Γ-point phonons with their ground state (28 atoms, 3×3×3 k-mesh): 2.6 min on 16 vCPUs (AMD EPYC).", "r²SCAN DFPT permittivity and Born charges with their ground state (28 atoms, 3×3×3 k-mesh, further k-points of its own for the field's response): 28 s on 16 vCPUs (AMD EPYC).", "r²SCAN+rVV10 single point with band energies, 3 runs (28 atoms, 3×3×3 k-mesh): from 8 s (bands at 1 k-point) to 87 s (bands at 99 k-points) on 16 vCPUs (AMD EPYC), summing to 2.4 min.", "Together these used 87 vCPU-minutes."]}}